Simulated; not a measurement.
{"formula": "Ag2BiSbTe4", "space_group": "P2/m", "property": "Mössbauer parameters", "of": {"nucleus": "121Sb"}, "method": {"name": "r²SCAN+rVV10", "program": "dft", "known_error": "In our tests its isomer shifts missed 16 measured ones by 0.5 mm/s on average, and its quadrupole couplings missed 83 measured ones of various elements, three of them Sb's, by 10% in the median."}, "notes": ["The parameters are for atoms at rest. Velocities are for the γ ray of 37.13 keV. The coupling is eQVzz, for the ground level's tabulated quadrupole moment Q of −543 mb (Stone, IAEA, INDC(NDS)-0833, 2021).", "The isomer shift is against InSb, from the density at the nucleus by a straight line that is fitted to the measured shifts of 16 sites. In our tests that line put InSb itself at +0.47 mm/s, and not at zero. How well it ranks similar crystals hasn't been tested.", "Spin–orbit coupling is left out, which can move the gradients at and beside Bi, Sb and Te. In our tests it moved some heavy elements' by next to nothing, and Bi's in Bi₂Se₃ by over half.", "The remaining notes are on the crystal's structure and ground state.", "r²SCAN+rVV10 puts Cu's and Ag's filled d levels too high, so such a compound's gap is typically 0.6 to 1.1 eV too narrow, and can close."], "caution": "Some of these results are doubtful; see the notes after them.", "structure": {"cell": {"a": 7.376, "b": 4.357, "c": 7.538, "beta": 109.93}, "sites": [["Ag", "1a", 0, 0, 0], ["Ag", "1f", 0, 0.5, 0.5], ["Bi", "1e", 0.5, 0.5, 0], ["Sb", "1g", 0.5, 0, 0.5], ["Te", "2m", 0.2339, 0, 0.7407], ["Te", "2n", 0.2363, 0.5, 0.2494]], "relaxed_in": "r²SCAN+rVV10", "starting_structure": "a calculated one from the Alexandria database"}, "values": {"sites": {"Sb": {"isomer_shift_mm_per_s": -6.16, "quadrupole_coupling_mm_per_s": 0.21}}}, "ground_state": {"method": "r²SCAN+rVV10", "program": "dft", "energy_above_hull_meV_per_atom": 16, "magnetic_order": "none"}, "notes_on_the_results": {"notes": ["At Sb, a coarser mesh of k-points changes the quadrupole coupling by 0.10 mm/s.", "So its gradient, in 10²¹ V/m², isn't given as a value: Vzz = −0.47 at 42° to its shortest bond (to Te) and η = 0.31.", "By Löwdin's projections, Sb's valence shell holds 1.94 s and 2.74 p electrons, of which the p orbital along the axis of Vzz holds 0.91 electrons, and the two across it 0.91 each on average. These counts move charge from anions to cations, so they compare only between sites with like neighbours, and to about 0.03 electron. In our tests an imbalance of under 0.2 electron followed the gradient poorly. In a few test crystals an s electron was worth about −19 mm/s of shift, and a p electron +1."]}, "run_times": {"this_property": ["r²SCAN+rVV10 single point with electric field gradients, 2 runs (8 atoms): 22 s (864 k-points) and 37 s (1,760 k-points) on 16 vCPUs (AMD EPYC).", "r²SCAN+rVV10 single point (8 atoms, 384 k-points): 16 s on 16 vCPUs (AMD EPYC).", "Together these used 20 vCPU-minutes."]}}